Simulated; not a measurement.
{"formula": "InGaSb2", "space_group": "I-42d", "property": "effective masses", "method": {"name": "r²SCAN+rVV10 without spin–orbit coupling or phonons, as the bare bands' conductivity masses, averaged over each edge's carriers at 300 K", "program": "The DFT code and BoltzTraP2 26.3.1"}, "notes": ["A carrier's mass is the harmonic mean over directions.", "The distance to the next band is the least at one k-point, among the states within 0.1 eV of the edge.", "A density-of-states mass gives the effective density of states at 300 K, and can lie under the conductivity mass where a band isn't parabolic.", "Spin–orbit coupling on its heavy atoms can change the masses markedly.", "The remaining notes are on the crystal's structure and ground state.", "The ground state's two gaps alone don't show whether spin–orbit coupling has inverted the bands.", "With spin–orbit coupling a gap in r²SCAN+rVV10 is usually too narrow, unless the bands are inverted, so it needn't be nearer the real one than the gap without."], "caution": "Some of these results are doubtful; see the notes after them.", "values": {"electron_mass_mₑ": 0.024, "electron_masses_by_direction_mₑ": {"in the ab plane": 0.024, "along c": 0.023}, "electron_density_of_states_mass_mₑ": 0.02, "effective_density_of_conduction_states_at_300_K_per_cm3": 7.2e+16, "conduction_bottom_at": "Γ", "distance_to_the_next_conduction_band_eV": 0.88, "hole_mass_mₑ": 0.31, "hole_masses_by_direction_mₑ": {"in the ab plane": 0.32, "along c": 0.31}, "hole_density_of_states_mass_mₑ": 0.84, "effective_density_of_valence_states_at_300_K_per_cm3": 1.9e+19, "valence_top_at": "Γ", "distance_to_the_next_valence_band_eV": 0.0}, "measured": ["Measured on Ga0.5In0.5Sb (alloy, F-43m): electron mass 0.029 m_e (polycrystal, 3.1e+17 carriers per cm³, 300 K, n-type).", "Measured on Ga0.5In0.5Sb (alloy, F-43m): electron mass 0.035 m_e (polycrystal, 5e+17 carriers per cm³, 300 K, n-type, infrared reflectivity).", "Measured on Ga0.5In0.5Sb (alloy, F-43m): electron mass 0.039 m_e (polycrystal, 1e+18 carriers per cm³, 300 K, n-type).", "Measured on Ga0.5In0.5Sb (alloy, F-43m): electron mass 0.058 m_e (polycrystal, 5.7e+18 carriers per cm³, 300 K, n-type).", "Measured on Ga0.5In0.5Sb (alloy, F-43m): hole mass 0.19 m_e (polycrystal, 2.6e+17 carriers per cm³, 300 K, p-type, infrared reflectivity).", "Measured on Ga0.5In0.5Sb (alloy, F-43m): hole mass 0.23 m_e (polycrystal, 2.8e+18 carriers per cm³, 300 K, p-type, infrared reflectivity).", "Measured on Ga0.5In0.5Sb (alloy, F-43m): hole mass 0.28 m_e (polycrystal, 1.8e+19 carriers per cm³, 300 K, p-type, infrared reflectivity).", "Measured on Ga0.5In0.5Sb (alloy, F-43m): hole mass 0.37 m_e (polycrystal, 1.3e+20 carriers per cm³, 300 K, p-type, infrared reflectivity)."], "structure": {"cell": {"a": 6.322, "c": 12.562}, "sites": [["In", "4a", 0, 0, 0], ["Ga", "4b", 0, 0, 0.5], ["Sb", "8d", 0.2729, 0.25, 0.125]], "relaxed_in": "r²SCAN+rVV10", "starting_structure": "a calculated one from the Alexandria database"}, "ground_state": {"method": "r²SCAN+rVV10", "program": "dft", "energy_above_hull_meV_per_atom": 5, "magnetic_order": "none"}, "notes_on_the_results": {"notes": ["The remaining notes are on the crystal's structure and ground state.", "In r²SCAN+rVV10, a gap as narrow as this crystal's is often half the real one, or less."], "on_the_method": {"known_error": "Spin–orbit coupling takes much of this crystal's gap, so these masses can be far off, which our tests don't cover."}}, "run_times": {"this_property": ["r²SCAN+rVV10 single point with band energies (8 atoms, 5×5×5 k-mesh, bands at 27 k-points): 46 s on 4 vCPUs (Intel Xeon).", "r²SCAN+rVV10 single point with band energies, 5 runs (8 atoms, 5×5×5 k-mesh): from 14 s (bands at 121 k-points) to 24 s (bands at 320 k-points) on 16 vCPUs (AMD EPYC), summing to 1.8 min.", "BoltzTraP2, band interpolation and Boltzmann transport (8 atoms, 5 bands, 621 irreducible k-points): 10 s on 4 vCPUs (Intel Xeon).", "Together these used 32 vCPU-minutes."]}}